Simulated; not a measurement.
{"formula": "Ba2CuTeO6", "space_group": "I4/mmm", "property": "magnetic ground state among collinear orders", "method": {"name": "r²SCAN+U (U = 3 eV on Cu)", "program": "dft", "known_error": "It can choose the wrong order, or give one to a crystal that really has none, and on three antiferromagnets of divalent Cu in our tests, r²SCAN with a U made the strongest coupling 1.3 to 1.9 times the measured one. Its competing phases and elements may have used any of our builds. Put on one zero, their energies agreed within 0.13 meV per atom in nine of ten, but about one magnetic run in fifty ended in another state."}, "notes": ["The moments are spins alone, and a site's is that within a sphere whose radius is about 0.4 of its atom's shortest bond.", "The values with spin–orbit coupling rest on a further run, with no atom moved and the spins started along c. All the others leave it out.", "In our tests on ten oxides and oxychlorides of divalent Cu, the gap in r²SCAN with a U missed measured ones by 0.4 eV on average, and was from 1.0 too narrow to 0.4 too wide.", "With a U, an order of the d orbitals can distort a crystal far more than it really does."], "caution": "Some of these results are doubtful; see the notes after them.", "values": {"magnetic_order": "antiferromagnetic", "kind_of_order_is_decided_in_this_method": true, "net_moment_μB_per_formula_unit": 0.0, "site_moments_μB": {"Cu": [0.72, -0.72]}, "with_spin_orbit": {"sizes_of_spin_moments_μB": {"Cu": 0.72}}, "without_it_on_the_same_k_points": {"sizes_of_spin_moments_μB": {"Cu": 0.72}}, "list_of_orders": [{"order": "the ground state's order (spins opposed in all of the Cu–Cu pairs at 5.60 Å and half at 5.88 Å)", "energy_meV_per_magnetic_atom": -22}, {"order": "spins opposed in half of the Cu–Cu pairs at 5.60 Å and half at 5.88 Å", "energy_meV_per_magnetic_atom": -9.7}, {"order": "parallel spins", "energy_meV_per_magnetic_atom": 0}, {"order": "spins opposed in none of the Cu–Cu pairs at 5.60 Å and all at 5.88 Å", "energy_meV_per_magnetic_atom": 4.9}]}, "structure": {"cell": {"a": 5.597, "c": 8.698}, "sites": [["Ba", "4d", 0, 0.5, 0.25], ["Cu", "2a", 0, 0, 0], ["Te", "2b", 0, 0, 0.5], ["O", "4e", 0, 0, 0.2807], ["O", "8h", 0.2532, 0.2532, 0]], "relaxed_in": "r²SCAN+U (U = 3 eV on Cu)", "starting_structure": "a calculated one from the Open Quantum Materials Database"}, "ground_state": {"method": "r²SCAN+U", "program": "dft", "energy_above_hull_meV_per_atom": 7}, "notes_on_the_results": {"notes": ["By their coarse meshes of k-points, the list's energies can be several meV off.", "The crystal's relaxation began in space group Fm-3m with 10 atoms in the primitive cell, and didn't keep that symmetry.", "The crystal lies 7 meV per atom above another structure of this formula, one from the Materials Project in space group P-1.", "Spins are opposed in all of the Cu–Cu pairs at 5.60 Å and in half at 5.88 Å. The spins form alternating (1 −1 0) layers, 4.0 Å apart. In the usual cubic axes of the undistorted crystal, they are (100) layers.", "This is the lowest state found from five collinear starts. The list's distances and energies, per Cu, are from rougher runs with fewer k-points, on the structure relaxed from parallel spins. With the two compared states relaxed and with the full k-points, this state lies 22 meV per Cu below parallel spins. The list leaves out the state without moments, which lies at +506.", "The electrons with a U may settle in several states, and this is the lowest that a search found in this cell. The orbitals with a U have less symmetry than the starting structure, and the atoms were free to follow. A run that starts from free atoms' orbitals, with high parallel spins, ends instead in a metal. That lies 15 meV per atom above the lowest state that a search of the orbitals finds, with both on a starting guess that a learned potential had relaxed and DFT hadn't."]}}